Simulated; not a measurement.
{"formula": "Bi2TiO5", "space_group": "Cmc2_1", "property": "refractive index and optical absorption", "method": {"name": "r²SCAN by independent particles, moved to HSE06's gap, without excitons, local fields, phonons or spin–orbit coupling", "program": "dft", "known_error": "In our tests on 54 crystals with direct gaps over 1.2 eV, it missed the refractive index measured below the gap by 3% on average, while Abbe numbers were about a quarter too high, and absorption near the edge was often only half the measured."}, "notes": ["If p, d or f levels of Bi form a band edge, spin–orbit coupling mixes them, which can shrink the spread between polarisations.", "The onsets share the error of HSE06's gap. In our tests on 25 oxides of early transition metals to which it gave 2 to 4 eV, HSE06 missed the measured gap, mostly an edge of absorption, by 0.4 eV on average, and was usually too wide.", "The remaining notes are on the crystal's structure and ground state.", "With spin–orbit coupling a gap in r²SCAN is usually too narrow, so it needn't be nearer the real one than the gap without."], "caution": "Some of these results are doubtful; see the notes after them.", "structure": {"cell": {"a": 15.947, "b": 5.596, "c": 5.563}, "sites": [["Bi", "8b", 0.1693, 0.2062, 0], ["Ti", "4a", 0, 0.3085, 0.4529], ["O", "4a", 0, 0.421, 0.7652], ["O", "8b", 0.094, 0.1464, 0.3861], ["O", "8b", 0.2456, 0.03, 0.7121]], "relaxed_in": "r²SCAN", "starting_structure": "a calculated one from the Materials Project"}, "values": {"refractive_index_at_long_wavelengths": 2.21, "electronic_permittivity": 4.89, "refractive_index_at_589_nm": 2.29, "refractive_index_at_589_nm_by_polarisation": {"along a": 2.3, "along b": 2.28, "along c": 2.27}, "birefringence_at_long_wavelengths": 0.023, "birefringence_at_589_nm": 0.031, "abbe_number": 23, "onset_of_direct_absorption_at_1_per_μm_eV": 3.99, "onset_above_band_gap_eV": 0.1, "onset_of_direct_absorption_at_10_per_μm_eV": 4.65, "direct_absorption_at_589_nm_per_μm": 0, "efficiency_of_an_ideal_solar_cell_0.5_μm_thick_by_direct_absorption_percent": 0.1}, "ground_state": {"method": "r²SCAN", "program": "dft", "energy_above_hull_meV_per_atom": 13, "magnetic_order": "none"}, "notes_on_the_results": {"notes": ["Every transition is moved up by 0.74 eV, which makes the least direct gap 3.89 eV, as in HSE06. That is also its band gap.", "The transition across r²SCAN's least direct gap, at Γ, is allowed: its Kane energy 2|p|²/m is 1.2 eV, as a mean over polarisations (3.5 along a, 0.00 along b and 0.00 along c).", "Some polarisation reaches 1 per μm at 3.90 eV, and at 4.41 eV all of them do, a spread of 0.51 eV. By axis, it is first reached at 3.90 eV along a, 4.41 eV along b and 4.41 eV along c.", "Up to 11 eV, the mean ε₂, smoothed, has peaks of 7.4 at 6.3 eV, 8.0 at 7.5 eV and 8.4 at 8.4 eV.", "Spin–orbit coupling, which is left out, narrows the least direct gap by 0.26 eV, and may move the onsets by as much.", "The remaining notes are on the crystal's structure and ground state.", "Only estimates put some other structures of this formula higher, so one may still be lower. They rest partly on a stored DFT result in the DFT code's r²SCAN+rVV10, shifted by a fit to the scale of the DFT code's r²SCAN, and partly on a structure that a learned potential relaxed, and DFT didn't.", "Without spin–orbit coupling, a wide gap in r²SCAN of an oxide of Bi is typically within about 10% of the measured edge of absorption."]}, "run_times": {"this_property": ["HSE06 single point with band energies (16 atoms, 24 k-points, bands at 3 k-points): 67 s on 16 vCPUs (Intel Xeon).", "r²SCAN single point with independent-particle optics, 2 runs (16 atoms, 75 k-points): 13 s (1 k-point for the optics, 37 empty bands) and 2.5 min (62 empty bands) on 4 vCPUs (AMD EPYC).", "Together these used 29 vCPU-minutes."]}}